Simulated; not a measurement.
{"formula": "Hf2SnC", "space_group": "R3m", "property": "optical response and colour of a metal", "method": {"name": "r²SCAN", "program": "dft", "known_error": "In our tests on 21 metals, its reflectance near 633 nm missed the measured one by 4 percentage points in the median, but by 19 to 28 in copper, TiN and AuAl₂, and in an earlier test by 38 in VN."}, "notes": ["The spectrum is that of independent particles, without local fields or spin–orbit coupling. The free electrons' damping isn't calculated, but taken as 0.1 eV. The transitions between bands are smeared by 0.1 eV, and their lifetimes, which would smooth peaks and dips, are left out.", "A reflectance is a flat surface's at normal incidence, and the colour is that of its mirror reflection in daylight. They and ε are means over polarisations. The film is free-standing and has that mean ε, and the sunlight is AM1.5G. The sphere is far smaller than the wavelength, and a value for a range is a mean over photon energy. The dip is the lowest clear local minimum from 390 to 750 nm, and its place is only rough.", "The lowest plasmon is taken as the first energy at which ε₁ rises through zero with an ε₂ under 2, or under 5 if that zero is sharp. The strongest peak of energy loss can lie far higher. Over 8 eV ε₁ often grazes zero, so the plasmon can be many eV wide, and another zero could have counted. Its energy hasn't been tested against measurement."], "caution": "The crystal's structure or ground state is in some doubt; see the notes after the results.", "values": {"unscreened_plasma_energy_of_free_electrons_eV": 5.3, "least_unscreened_plasma_energy_over_polarisations_eV": 3.14, "polarisation_of_plasmon_and_onset": "across c", "lowest_plasmon_eV": 17.41, "interband_onset_eV": null, "reflectance_percent": {"450 nm": 49, "550 nm": 44, "633 nm": 47, "650 nm": 47}, "permittivity_at_633_nm": {"ε1": 4.2, "ε2": 16}, "dip_in_reflectance": {"wavelength_nm": 550, "reflectance_percent": 44}, "interband_ε2": {"0.5 eV": 15, "0.75 eV": 23, "1 eV": 19, "1.25 eV": 15, "1.5 eV": 16, "2 eV": 16, "3 eV": 16, "5 eV": 11}, "colour_CIELAB": {"L*": 73, "a*": 3, "b*": -4, "C*": 5}, "sunlight_absorbed_by_an_opaque_piece_percent": 46, "daylight_through_a_10_nm_film_percent": 28, "width_of_hyperbolic_range_eV": 0.0, "absorption_of_a_small_sphere_in_water_um2_per_um3": {"400 to 700 nm": 13, "700 to 1350 nm": 6.8}, "mean_interband_ε2_from_800_to_2500_nm": 18}, "structure": {"cell": {"a": 3.318, "c": 21.847}, "sites": [["Hf", "3a", 0, 0, 0], ["Hf", "3a", 0, 0, 0.2206], ["Sn", "3a", 0, 0, 0.4429], ["C", "3a", 0, 0, 0.6113]], "relaxed_in": "r²SCAN", "starting_structure": "a calculated one from the Alexandria database"}, "ground_state": {"method": "r²SCAN", "program": "dft", "energy_above_hull_meV_per_atom": 18, "magnetic_order": "none"}, "notes_on_the_results": {"notes": ["The free electrons' plasma energy is 5.30 eV (6.1 across c and 3.1 along c). The plasmon is given for light polarised across c, where the crystal conducts best. That polarisation's ε₁ first rises through zero at 1.50 eV, but with an ε₂ of 16 that is too damped to count as a plasmon. The lowest zero that is sharp, or has little loss, is the plasmon at 17.41 eV.", "Up to 8 eV, the mean ε₂ of the transitions between bands has local peaks of 23 at 0.8 eV, 18 at 2.8 eV and 13 at 4.4 eV. For light polarised across c, the ε₂ of the transitions between bands is already over 1 at 0.3 eV, the lowest energy that is looked at, so no onset is given. A clear window, in which it stays under 1 just above the plasmon, is looked for only where the plasmon lies under 5 eV.", "The absorption of a small sphere of it in water has no strong, clear peak between 0.5 and 5 eV, but rises to 50 μm² per μm³ by 5 eV. The sphere's plasmon needs ε₁ near −3.5 and a small ε₂.", "From 4.25 eV to 5.43 eV, ε₁ is negative for one polarisation and positive for another, and that is the widest of several such stretches. But to count as hyperbolic it has to be larger in size than ε₂ in both, and no such range is 0.05 eV wide. Within that stretch it comes nearest at 4.80 eV, where ε is −2.9 + 9.3i across c and 3.5 + 14i along c.", "The remaining notes are on the crystal's structure and ground state.", "The crystal lies 18 meV per atom above another structure of this formula, one from the Materials Project in space group P6_3/mmc."]}, "run_times": {"this_property": ["r²SCAN single point with independent-particle optics (4 atoms, 1,024 k-points, 68 bands, k·p interpolation between the k-points): 45 s on 4 vCPUs (AMD EPYC)."]}}